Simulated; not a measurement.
{"formula": "ZrVMn", "space_group": "Amm2", "property": "Bader charges", "method": {"name": "r²SCAN, with Bader's analysis of the density", "program": "our DFT code", "known_error": "In our tests on over 100 crystals, our DFT code's and VASP's mean charges of an element differed by 0.01 e in the median, and by about 0.3 e at most, in perchlorates, where our DFT code's match a calculation with all the electrons."}, "notes": ["Sites are numbered by element in the order of the structure's list, and are given only where an element's atoms differ by 0.05 e or more.", "A Bader charge is not an oxidation state: in a salt it's usually smaller, and in an alloy it also counts how the atoms share the space.", "Our own script averages the atoms' charges, and gives any maximum of the density on a bond between two like atoms of a non-metal or metalloid to those atoms.", "Electrons between the atoms, as in an electride, count as an atom's unless the density has a maximum there.", "The remaining notes are on the crystal's structure and ground state.", "r²SCAN can give a metal moments that are too large, or that the real one lacks, and can choose the wrong order.", "r²SCAN's large moments on V or Mn made several metals' volumes over 5% too large in our tests."], "structure": {"cell": {"a": 8.267, "b": 5.254, "c": 9.093}, "sites": [["Zr", "4c", 0.1867, 0, 0], ["Zr", "4c", 0.3144, 0, 0.3294], ["V", "4c", 0.2539, 0, 0.6678], ["V", "4d", 0, 0.2385, 0.251], ["Mn", "2a", 0, 0, 0.4983], ["Mn", "2b", 0.5, 0, 0.8384], ["Mn", "4e", 0.5, 0.248, 0.083]], "relaxed_in": "r²SCAN", "starting_structure": "a guess, made by putting other elements into another crystal's structure, and relaxing or resizing it with learned potentials"}, "values": {"mean_charges_e": {"Zr": 1.1, "V": -0.23, "Mn": -0.87}, "charges_of_unlike_sites_e": {"V1": -0.12, "V2": -0.33, "Mn1": -1.23, "Mn2": -0.77, "Mn3": -0.75}, "mean_basin_volumes_Å3": {"Zr": 16.0, "V": 15.8, "Mn": 17.6}}, "ground_state": {"method": "r²SCAN", "program": "our DFT code", "energy_above_hull_meV_per_atom": 56, "magnetic_order": "antiferromagnetic"}, "notes_on_the_results": {"notes": ["The remaining notes are on the crystal's structure and ground state.", "The crystal lies 56 meV per atom above another structure of this formula, one from OQMD in space group Imma."]}, "run_times": {"this_property": ["Our DFT code, r²SCAN single point with Bader charges (24 atoms, 240 k-points, spin-polarised): 2.3 min on 16 vCPUs (Intel Xeon)."]}}